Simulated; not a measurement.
{"molecule": "AlCl2Br", "what": "The cross section and rate for the ionisation of bromodichloroaluminium by electrons, with its polarisability, in the gas", "formula": "AlBrCl2", "about": "Each species is calculated as one molecule in vacuum, in its lowest form found. Molecules are chosen to fill series, and some have never been made.", "series": ["The ions of MCl2Br, in the gas", "The ions of AlBrX2, in the gas", "The ions of AlCl2X, in the gas", "The ions of AlClₙBr, in the gas", "The ions of AlCl₃₋ₙBrₙ, in the gas"], "method": {"structure": "The lowest form found of the neutral, a singlet, from starts that the learned potential OrbMol-v2 proposed. It was relaxed in ωB97X-D3(BJ), in PySCF.", "cross_section": "The binary-encounter-Bethe (BEB) model of Kim and Rudd (Phys. Rev. A 50, 3954), a formula with no fitted constant, on the binding and kinetic energies of Hartree–Fock orbitals from PySCF 2.15.1. Those are in def2-TZVP. The level with the largest share (94%) of the orbital that ωB97X-D3(BJ)'s ion lacks is moved to ωB97M-V's vertical ionisation energy, as is any that lies above that, and the others keep Hartree–Fock's energies, which are often too deep. The rates depend strongly on those levels, so they're rougher than the peak. It's the total over all the ions that a collision gives, but leaves out excitation followed by autoionisation. Orbitals of like energies are listed together. Atoms beyond Ne have that basis uncontracted, and SBKJC core potentials, after Huo and Kim (Chem. Phys. Lett. 319, 576). Ionisation from those cores is left out.", "on_G₀W₀'s_levels": "The same sum, on ωB97X-D3(BJ)'s orbitals in that basis, with their binding energies from PySCF's G₀W₀ (density-fitted, by analytic continuation), and with no level moved. Each estimates a band of the photoelectron spectrum, without spin–orbit coupling, though beyond about 20 eV a real band often breaks up into satellites. Levels that DFT puts deeper than 40 eV only keep DFT's energies, and are marked so. A level's make-up is Löwdin's, in the free atoms' orbitals.", "dipole_and_polarisability": "ωB97M-V without its VV10 term, in PySCF, with all electrons in x2c-TZVPPall and diffuse functions. The polarisability is the electronic part alone, from the dipole in small static fields."}, "checks_against_measurements": ["On 13 measured peak cross sections of main-group molecules (etchants, CO2 and halides of Si, Ga, Ge and Sn), BEB on Hartree–Fock's levels is off by a mean of 1.54 Å² (20.6%), and it misses the limits that were set beforehand (20% in values, 50% in their differences, and 85% of those with the right sign). Its mean signed error is -9.8%, and its largest is 3.71 Å². Its differences between related molecules are 38% off, and 10 of the 11 that are clearly not zero have the right sign. On those 13, BEB on G₀W₀'s levels is off by 22.7%, and misses the limits too. On 7 more (alcohols, oxides of nitrogen and C2H2), which are too few to judge, the two are off by 12.5% and 20.6%, or 16.1% and 19.5% with a rough value for SiMe4.", "The rates, and the cross sections away from the peak, aren't checked.", "On 240 measured photoelectron bands up to 20 eV, of 50 small closed-shell molecules with no metal (matched in order), G₀W₀ is off by a mean of 0.24 eV (1.6%) and at most 1.0 eV, which passes the limit of 3% that was set beforehand. On 58 measured first bands of closed shells, many with heavy atoms, G₀W₀ is off by a mean of 0.15 eV (1.3%) and at most 0.5 eV, which passes the limit of 3% that was set beforehand. Radicals' aren't checked.", "On 16 measured polarisabilities (of hydrides, halides, three metallocenes and OsO4), ωB97M-V is off by a mean of 0.31 Å³ (3.6%), which passes the limit of 6% that was set beforehand, as do its trends. It had no case like this one, so this counts as unchecked."], "vertical_ionisation_energy_eV": {"ωB97M-V": 11.29, "PBE0-D3(BJ)": 10.97, "r²SCAN-D4": 10.73, "B2GP-PLYP-D3(BJ)": 11.31, "CCSD(T)": 11.41}, "Hartree–Fock_orbitals_[binding_eV,kinetic_eV,electrons]": [[11.9, 19.2, 2, "moved to the ionisation energy"], [12.1, 17.6, 2], [13.1, 22.5, 6], [13.7, 20.5, 2], [14.3, 18.9, 2], [14.8, 22.1, 2], [16.6, 17.9, 2], [28.5, 13.1, 2], [30.0, 14.1, 4]], "BEB_cross_section_Å²": {"12 eV": 0.0904, "15 eV": 1.43, "20 eV": 4.7, "30 eV": 8.72, "50 eV": 11.7, "70 eV": 12.1, "100 eV": 11.5, "200 eV": 8.75, "500 eV": 4.94, "1000 eV": 2.95}, "its_peak": {"eV": 66, "Å²": 12.1}, "BEB_rate_coefficient_for_Maxwellian_electrons_m³_per_s": {"kT = 2 eV": {"value": 1.9e-16, "with_the_methods'_highest_and_lowest_ionisation_energies": [1.8e-16, 2.2e-16]}, "kT = 3 eV": {"value": 2e-15, "with_the_methods'_highest_and_lowest_ionisation_energies": [2e-15, 2.2e-15]}, "kT = 5 eV": {"value": 1.5e-14, "with_the_methods'_highest_and_lowest_ionisation_energies": [1.5e-14, 1.6e-14]}, "kT = 10 eV": {"value": 8.5e-14, "with_the_methods'_highest_and_lowest_ionisation_energies": [8.5e-14, 8.8e-14]}}, "on_G₀W₀'s_levels": {"G₀W₀_levels_[binding_eV,kinetic_eV,electrons,make-up]": [[11.4, 20.0, 2, "77% Br 4p, 22% Cl 3p"], [11.7, 18.1, 2, "88% Br 4p"], [12.5, 22.6, 6, "84% Cl 3p"], [13.1, 20.1, 2, "79% Cl 3p"], [13.6, 18.8, 2, "45% Cl 3p, 41% Br 4p"], [14.1, 22.1, 2, "86% Cl 3p"], [15.8, 17.4, 2, "57% Cl 3p"], [24.5, 13.5, 2, "81% Br 4s"], [25.5, 14.2, 4, "82% Cl 3s"]], "BEB_cross_section_Å²": {"12 eV": 0.0993, "15 eV": 1.85, "20 eV": 5.37, "30 eV": 9.74, "50 eV": 12.9, "70 eV": 13.2, "100 eV": 12.4, "200 eV": 9.38, "500 eV": 5.27, "1000 eV": 3.14}, "its_peak": {"eV": 65, "Å²": 13.2}, "BEB_rate_coefficient_for_Maxwellian_electrons_m³_per_s": {"kT = 2 eV": 2.3e-16, "kT = 3 eV": 2.4e-15, "kT = 5 eV": 1.8e-14, "kT = 10 eV": 9.6e-14}, "agreement": "Its first level, at 11.45 eV, is 1% above ωB97M-V's vertical ionisation energy without its spin–orbit shift. Its peak is 9% above that on Hartree–Fock's levels, and its rate at kT = 3 eV is 19% above theirs."}, "in_ωB97M-V": {"dipole_moment_D": 0.17, "mean_polarisability_Å³": 10.6}, "atoms_in_ωB97X-D3(BJ)_Å": "Al 0.000 0.000 0.000; Cl 0.423 1.224 -1.611; Cl 1.448 -0.365 1.429; Br -2.006 -0.923 0.198", "run_times": ["ωB97X-D3(BJ) relaxations of a neutral species, with its vibrations, and its single points in four functionals and with spin–orbit coupling, and its ions at that structure, its Hartree–Fock orbitals and its dipole in small fields, in PySCF (4 atoms): 196 s on 4 vCPUs (Intel Xeon).", "ωB97X-D3(BJ) single points of a neutral and its cation, with the neutral's Hartree–Fock orbitals and G0W0 levels, in PySCF (4 atoms): 65 s on 4 vCPUs (Intel Xeon)."]}